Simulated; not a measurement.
{"formula": "Ba3Te2Se", "space_group": "P-3m1", "property": "relaxed structure and formation energy", "method": {"name": "r²SCAN+rVV10", "program": "dft", "known_error": "On compounds with a large volume per atom in our tests, it missed measured formation enthalpies by 0.06 eV per atom and volumes by 1.7% on average. Its competing phases and elements may have used any of our builds. Put on one zero, their energies agreed within 0.13 meV per atom in nine of ten, but about one magnetic run in fifty ended in another state."}, "notes": ["A learned potential took the relaxation's first steps, and DFT finished it. No distortion of lower symmetry was looked for, except any that an order of spins or orbitals brings, so the crystal may be unstable against one.", "The values with spin–orbit coupling rest on a further run, with no atom moved. All the others leave it out.", "The hull is built from a list of measured and predicted phases of these elements, in the same method. Most of those were relaxed by a learned potential and then loosely by DFT, which in a few left the potential's cell as it was.", "A label such as Ba1 counts that element's sites, in the structure's order.", "The formation energy is relative to bcc Ba, trigonal Te and trigonal Se.", "Our list of phases has no other structure of this formula, so none was compared.", "The gap in r²SCAN+rVV10 is typically 20 to 30% too narrow, by our tests.", "With spin–orbit coupling a gap in r²SCAN+rVV10 is usually too narrow, so it needn't be nearer the real one than the gap without."], "structure": {"cell": {"a": 4.859, "c": 11.935}, "sites": [["Ba", "1a", 0, 0, 0], ["Ba", "2d", "1/3", "2/3", 0.3464], ["Te", "2d", "1/3", "2/3", 0.8269], ["Se", "1b", 0, 0, 0.5]], "relaxed_in": "r²SCAN+rVV10", "before_relaxation": {"source": "a calculated one from the Open Quantum Materials Database", "space_group": "P-3m1", "cell": {"a": 4.901, "c": 12.06}, "sites": [["Ba", "1a", 0, 0, 0], ["Ba", "2d", "1/3", "2/3", 0.3457], ["Te", "2d", "1/3", "2/3", 0.8271], ["Se", "1b", 0, 0, 0.5]]}}, "values": {"formation_energy_eV_per_atom": -2.196, "energy_above_hull_meV_per_atom": 11, "cohesive_energy_eV_per_atom": 4.59, "band_gap_eV": 1.93, "gap_is_direct": false, "least_direct_gap_eV": 2.26, "density_g_per_cm3": 5.08, "volume_Å3_per_atom": 40.67, "magnetic_order": "none", "formation_energy_with_spin_orbit_eV_per_atom": -2.192, "band_gap_with_spin_orbit_eV": 1.68, "least_direct_gap_with_spin_orbit_eV": 2.05, "dimensions_of_bonding": 3, "is_polar": false, "nearest_neighbours_Å": {"Ba–Se": 3.35, "Ba–Te": 3.48}, "neighbours": {"Ba1": "6 Te at 3.48 Å [BaTe₆ octahedron]", "Ba2": "3 Se at 3.35 Å and 3 Te at 3.49 Å [BaSe₃Te₃ octahedron]", "Te": "6 Ba (3 at 3.48 and 3 at 3.49 Å)", "Se": "6 Ba at 3.35 Å"}, "lowest_mixture_of_other_formulas": [{"formula": "BaTe", "space_group": "Fm-3m", "share_of_atoms": 0.667, "formation_energy_eV_per_atom": -2.114, "structure_is_from": "the Materials Project"}, {"formula": "BaSe", "space_group": "Fm-3m", "share_of_atoms": 0.333, "formation_energy_eV_per_atom": -2.395, "structure_is_from": "the Materials Project"}], "energy_above_that_mixture_meV_per_atom": 11}, "notes_on_the_results": {"notes": ["Through its 6 Te, Ba1 shares edges with 12 Ba, and corners with 6 Ba (Ba–Te–Ba 180°). Through its 3 Te and 3 Se, Ba2 shares edges with 12 Ba, and corners with 6 Ba (Ba–Se/Te–Ba 180°).", "The relaxed crystal is itself among the listed phases, one from OQMD.", "No moments survive from a start with parallel spins.", "The band gap is indirect, from Γ to M. The least direct gap lies at M."]}, "run_times": {"relaxation_and_ground_state": ["The learned potential PET-MAD, first guess at the structure, which DFT may not use (6 atoms): 16 s on 4 vCPUs (AMD EPYC).", "r²SCAN+rVV10 single point, 2 runs (6 atoms): 8 s (36 k-points) and 9 s (50 k-points, spin-polarised) on 4 vCPUs (AMD EPYC).", "r²SCAN+rVV10 relaxation (6 atoms, 50 k-points, 5 steps): 12 s on 4 vCPUs (AMD EPYC).", "r²SCAN+rVV10 relaxation (6 atoms, 243 k-points, 3 steps): 10 s on 16 vCPUs (AMD EPYC).", "r²SCAN+rVV10 single point with band energies, 2 runs (6 atoms, 50 k-points): 12 s (bands at 52 k-points) and 13 s (bands at 20 k-points) on 4 vCPUs (AMD EPYC).", "r²SCAN+rVV10+SOC single point with band energies (6 atoms, 36 k-points, bands at 9 k-points): 17 s on 4 vCPUs (AMD EPYC).", "r²SCAN+rVV10+SOC single point with band energies (6 atoms, 36 k-points, with a search for the band edges over many further k-points): 21 s on 16 vCPUs (AMD EPYC).", "Together these used 14 vCPU-minutes."]}}